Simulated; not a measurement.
{"formula": "InZrSe2", "space_group": "P-3m1", "property": "optical response and colour of a metal", "method": {"name": "r²SCAN+rVV10", "program": "dft", "known_error": "In our tests on 21 metals, its reflectance near 633 nm missed the measured one by 4 percentage points in the median, but by 19 to 28 in copper, TiN and AuAl₂, and in an earlier test by 38 in VN."}, "notes": ["The spectrum is that of independent particles, without local fields or spin–orbit coupling. The free electrons' damping isn't calculated, but taken as 0.1 eV. The transitions between bands are smeared by 0.1 eV, and their lifetimes, which would smooth peaks and dips, are left out.", "A reflectance is a flat surface's at normal incidence, and the colour is that of its mirror reflection in daylight. They and ε are means over polarisations. The film is free-standing and has that mean ε, and the sunlight is AM1.5G. The sphere is far smaller than the wavelength, and a value for a range is a mean over photon energy. The dip is the lowest clear local minimum from 390 to 750 nm, and its place is only rough.", "The lowest plasmon is taken as the first energy at which ε₁ rises through zero with an ε₂ under 2, or under 5 if that zero is sharp. The strongest peak of energy loss can lie far higher. Over 8 eV ε₁ often grazes zero, so the plasmon can be many eV wide, and another zero could have counted. Its energy hasn't been tested against measurement."], "structure": {"cell": {"a": 3.721, "c": 8.333}, "sites": [["In", "1a", 0, 0, 0], ["Zr", "1b", 0, 0, 0.5], ["Se", "2d", "1/3", "2/3", 0.3026]], "relaxed_in": "r²SCAN+rVV10", "starting_structure": "a calculated one from the Alexandria database"}, "values": {"unscreened_plasma_energy_of_free_electrons_eV": 3.83, "least_unscreened_plasma_energy_over_polarisations_eV": 2.85, "polarisation_of_plasmon_and_onset": "across c", "lowest_plasmon_eV": 15.45, "interband_onset_eV": null, "reflectance_percent": {"450 nm": 33, "550 nm": 41, "633 nm": 34, "650 nm": 32}, "permittivity_at_633_nm": {"ε1": 8.0, "ε2": 8.4}, "dip_in_reflectance": {"wavelength_nm": 670, "reflectance_percent": 30}, "interband_ε2": {"0.5 eV": 16, "0.75 eV": 12, "1 eV": 9.9, "1.25 eV": 7.5, "1.5 eV": 7.8, "2 eV": 8.9, "3 eV": 8.8, "5 eV": 12}, "colour_CIELAB": {"L*": 69, "a*": -8, "b*": 6, "C*": 10}, "sunlight_absorbed_by_an_opaque_piece_percent": 59, "daylight_through_a_10_nm_film_percent": 37, "width_of_hyperbolic_range_eV": 0.0, "absorption_of_a_small_sphere_in_water_um2_per_um3": {"400 to 700 nm": 16, "700 to 1350 nm": 11}, "mean_interband_ε2_from_800_to_2500_nm": 10}, "ground_state": {"method": "r²SCAN+rVV10", "program": "dft", "energy_above_hull_meV_per_atom": 45, "magnetic_order": "none"}, "notes_on_the_results": {"notes": ["The free electrons' plasma energy is 3.83 eV (4.2 across c and 2.9 along c). The plasmon is given for light polarised across c, where the crystal conducts best. That polarisation's ε₁ first rises through zero at 1.32 eV, but with an ε₂ of 7.6 that is too damped to count as a plasmon. The lowest zero that is sharp, or has little loss, is the plasmon at 15.45 eV.", "Up to 8 eV, the mean ε₂ of the transitions between bands has local peaks of 16 at 0.5 eV, 12 at 2.2 eV and 13 at 5.3 eV. For light polarised across c, the ε₂ of the transitions between bands is already over 1 at 0.3 eV, the lowest energy that is looked at, so no onset is given. A clear window, in which it stays under 1 just above the plasmon, is looked for only where the plasmon lies under 5 eV.", "Between 0.5 and 5 eV, a small sphere of it in water absorbs with its most prominent peak at 3.40 eV, where its cross-section for each volume is 26 μm² per μm³ and ε is 2.1 + 6.8i for the polarisation that absorbs most. By 5 eV that cross-section has risen further, to 40. The sphere's plasmon needs ε₁ near −3.5 and a small ε₂.", "From 0.65 eV to 1.31 eV, ε₁ is negative for one polarisation and positive for another, and that is the widest of several such stretches. But to count as hyperbolic it has to be larger in size than ε₂ in both, and no such range is 0.05 eV wide. Within that stretch it comes nearest at 1.15 eV, where ε is −3.8 + 8.8i across c and 4.2 + 10i along c."]}, "run_times": {"this_property": ["r²SCAN+rVV10 single point with independent-particle optics (4 atoms, 576 k-points, 63 bands, k·p interpolation between the k-points): 36 s on 4 vCPUs (AMD EPYC)."]}}